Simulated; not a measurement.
{"formula": "Mg6FeVO8", "space_group": "Cmmm", "property": "Bader charges", "method": {"name": "r²SCAN+U (U = 2.5 eV on Fe and 1 eV on V), with Bader's analysis of the density", "program": "our DFT code", "known_error": "In our tests on over 100 crystals, our DFT code's and VASP's mean charges of an element differed by 0.01 e in the median, and by about 0.3 e at most, in perchlorates, where our DFT code's match a calculation with all the electrons."}, "notes": ["Sites are numbered by element in the order of the structure's list, and are given only where an element's atoms differ by 0.05 e or more.", "A Bader charge is not an oxidation state: in a salt it's usually smaller, and in an alloy it also counts how the atoms share the space.", "Our own script averages the atoms' charges, and gives any maximum of the density on a bond between two like atoms of a non-metal or metalloid to those atoms.", "The remaining notes are on the crystal's structure and ground state.", "In our tests on oxides, the gap in r²SCAN with a U missed measured ones by 0.5 eV on average, and was about as often too wide as too narrow.", "r²SCAN+U can choose the wrong magnetic order, or give one to a crystal that really has none.", "With a U, an order of the d orbitals can distort a crystal far more than it really does."], "caution": "The crystal's structure or ground state is in some doubt; see the notes after the results.", "values": {"mean_charges_e": {"Mg": 1.75, "Fe": 1.4, "V": 1.45, "O": -1.67}, "charges_of_unlike_sites_e": {"O1": -1.63, "O2": -1.65, "O3": -1.74, "O4": -1.64}, "mean_basin_volumes_Å3": {"Mg": 4.5, "Fe": 8.8, "V": 9.2, "O": 13.5}}, "structure": {"cell": {"a": 5.977, "b": 6.002, "c": 8.529}, "sites": [["Mg", "2a", 0, 0, 0], ["Mg", "2d", 0, 0, 0.5], ["Mg", "8m", 0.25, 0.25, 0.2504], ["Fe", "2b", 0.5, 0, 0], ["V", "2c", 0.5, 0, 0.5], ["O", "4e", 0.25, 0.25, 0], ["O", "4f", 0.25, 0.25, 0.5], ["O", "4k", 0, 0, 0.2495], ["O", "4l", 0, 0.5, 0.2507]], "relaxed_in": "r²SCAN+U (U = 2.5 eV on Fe and 1 eV on V)", "starting_structure": "a calculated one from the Materials Project"}, "ground_state": {"method": "r²SCAN+U", "program": "our DFT code", "energy_above_hull_meV_per_atom": 64, "magnetic_order": "antiferromagnetic"}, "notes_on_the_results": {"notes": ["The remaining notes are on the crystal's structure and ground state.", "The crystal's structure is within 0.1 Å of space group P4/mmm.", "The crystal's relaxation began in space group P4/mmm with 16 atoms in the primitive cell, and didn't keep that symmetry.", "Another structure of this formula, one from the Materials Project in space group P4/mmm too but with its atoms arranged differently, lies 6 meV per atom below the crystal.", "The lowest calculated mixture of competing phases rests on the fitted energy of Fe, with which that metal's compounds are usually off by 0.1 eV for each of its atoms, and seldom by over 0.3. Alloys and other metal-rich compounds of Fe are left out in r²SCAN+U, and one of them might lower the mixture."]}, "run_times": {"this_property": ["Our DFT code, r²SCAN+U single point with Bader charges (32 atoms, 144 k-points, spin-polarised): 42 s on 16 vCPUs (AMD EPYC)."]}}